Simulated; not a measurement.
{"material": "amorphous Hf₇₆Sr₂₄ oxynitride with 16% N", "family": "amorphous high-κ oxides", "design": {"base": "Hf", "second": "Sr", "second_percent": 24, "third": null, "third_percent": 0, "fourth": null, "fourth_percent": 0, "nitrogen": 16}, "nominal_atomic_percent": {"Hf": 28.9, "N": 9.92, "O": 52.06, "Sr": 9.13}, "method": "One cell of this glass, which learned potentials quenched from the melt and DFT then relaxed. One cell's values scatter about the glass's. Springs kept the hot anions from pairing. So fast a quench leaves more disorder than a real glass has, and the composition may really crystallise or unmix. VASP then calculated the cells in r²SCAN+rVV10 at one k-point, without spin. A cell counts as relaxed if no force is over 0.15 eV/Å. A learned potential proposes how the ions follow a strain or a field, and directions in which it slides are pinned. That can leave one cell's modulus a fifth too high. The moduli are Voigt's averages, an upper bound. Neighbours are counted within 1.32 times the cation's usual distance to its three nearest anions, and their means are over the cations. The mean bond length averages each kind of bond's median. The formation energy is from the elements' crystals and molecules, whose runs had their own cutoff and k-meshes, with no correction. The electrons' responses are plain r²SCAN's. The spectrum is of independent electrons on a finer mesh, with the empty bands raised by HSE06's shift. Tauc's line is fitted where α is 30,000 to 200,000 per cm, and no gap is given where it ends well below the cells' lowest transitions. The index is at 633 nm, from ε∞ in a finite field, with that spectrum's dispersion.", "check_against_measurements": {"summary": "Against measurements on dense films and bulk glasses of oxides and oxynitrides, this method's mean error, and its root-mean-square error in a change, were: density 1% low and 5% (45 cases); Young's modulus 18% low and 21% (29 cases); index 1% high and 3% (34 cases); dielectric constant κ 3% low and 37% (76 cases); Tauc gap 13% low and 23% (31 cases, and 1 with no value). Over amorphous materials of all sorts, they were 1% high and 2% for 50 bond lengths, and 1% high and 13% for 53 coordination numbers. No formation energy or thermal conductivity was compared.", "properties": {"density": {"bar": "met", "least_change_taken_as_resolved": "12%"}, "Young's modulus": {"bar": "missed, with an error in a change of 21% (23% among films), against a bar of 11% and 64% for predicting no change", "least_change_taken_as_resolved": "26%"}, "refractive index": {"bar": "missed, with an error in a change of 4.1% among films, against a bar of 3.5% and 19% for predicting no change", "least_change_taken_as_resolved": "7%"}, "dielectric constant κ": {"bar": "missed, with an error in a change of 37% (45% among films), against a bar of 15% and 90% for predicting no change", "least_change_taken_as_resolved": "57%"}, "Tauc gap": {"bar": "missed, with an error in a change of 23%, against a bar of 9% and 39% for predicting no change", "least_change_taken_as_resolved": "26%"}, "mean bond length": {"bar": "missed, with an error in a change of 2.7% among films, against a bar of 2% and 22% for predicting no change", "least_change_taken_as_resolved": "4%"}, "mean coordination number": {"bar": "missed, with an error in a change of 13% (15% among films), against a bar of 10% and 69% for predicting no change", "least_change_taken_as_resolved": "17%"}}}, "atoms_in_the_cell": {"Hf": 29, "N": 10, "O": 53, "Sr": 10}, "density_g_per_cm3": 7.888, "youngs_modulus_gpa": 82.726, "mean_coordination": 5.949, "mean_bond_length_angstrom": 2.232, "formation_energy_ev_per_atom": -3.291, "bulk_modulus_gpa": 74.449, "shear_modulus_gpa": 31.459, "failures": [], "structure_from_the_learned_potential": {"cubic_cell_side_angstrom": 11.424, "positions_angstrom": {"Hf": [[0.309, 9.956, 7.066], [8.964, 8.129, 6.988], [5.913, 3.297, 0.272], [9.822, 11.313, 2.198], [6.827, 2.677, 6.275], [8.993, 8.73, 3.751], [1.233, 9.634, 3.661], [5.983, 9.713, 8.483], [1.602, 3.744, 3.502], [2.442, 6.672, 3.797], [9.008, 5.129, 7.352], [2.537, 11.095, 9.828], [3.787, 8.177, 10.475], [4.904, 3.659, 3.208], [11.031, 2.797, 0.262], [1.612, 0.982, 1.825], [8.055, 0.595, 10.558], [9.994, 2.383, 8.779], [0.914, 4.356, 6.541], [6.692, 6.358, 5.156], [7.202, 1.217, 3.578], [2.884, 5.127, 0.517], [10.785, 6.503, 4.899], [5.079, 1.307, 9.212], [2.288, 2.9, 9.611], [8.491, 0.006, 7.291], [8.707, 7.937, 10.086], [6.497, 10.049, 5.124], [8.54, 4.666, 10.839]], "N": [[9.106, 2.412, 10.74], [3.084, 8.518, 3.871], [7.593, 9.567, 6.936], [2.938, 6.371, 10.407], [8.323, 10.695, 3.624], [4.645, 4.549, 1.281], [4.475, 10.688, 9.542], [8.757, 6.433, 5.705], [8.439, 6.741, 8.482], [6.899, 8.201, 4.138]], "O": [[6.212, 1.386, 10.957], [1.397, 8.398, 7.538], [4.974, 7.985, 8.83], [6.858, 0.282, 8.711], [10.525, 9.328, 2.455], [1.736, 5.635, 2.111], [10.589, 7.948, 10.689], [10.279, 0.015, 6.47], [1.564, 3.744, 11.354], [0.325, 2.262, 9.75], [8.924, 10.836, 0.433], [7.092, 4.614, 6.76], [0.379, 2.782, 2.226], [6.725, 4.272, 10.051], [1.614, 6.052, 5.518], [11.178, 4.566, 4.344], [10.682, 3.31, 6.991], [9.484, 0.343, 9.106], [4.816, 8.076, 0.674], [9.754, 4.42, 9.158], [9.514, 6.757, 3.2], [8.387, 2.171, 7.514], [2.116, 9.318, 10.654], [1.585, 2.87, 5.323], [2.281, 10.588, 2.205], [4.245, 3.086, 10.19], [2.391, 1.002, 11.313], [5.436, 2.451, 4.76], [10.952, 5.926, 6.958], [6.058, 2.261, 2.167], [10.237, 4.605, 0.681], [5.266, 2.237, 7.468], [0.208, 0.203, 3.294], [8.199, 6.634, 0.023], [8.122, 2.724, 4.662], [0.624, 7.582, 3.625], [1.546, 10.387, 5.475], [1.989, 4.279, 8.197], [8.928, 1.669, 2.467], [3.022, 1.345, 8.576], [10.296, 8.654, 5.379], [5.016, 10.169, 6.558], [5.555, 11.259, 3.829], [5.156, 6.597, 6.272], [3.363, 4.761, 3.938], [7.474, 4.283, 1.092], [0.968, 11.008, 8.576], [10.163, 9.094, 8.241], [6.308, 5.073, 3.683], [7.217, 0.58, 5.758], [7.434, 9.445, 9.921], [11.254, 0.767, 0.747], [2.901, 2.289, 2.847]], "Sr": [[11.023, 6.936, 1.374], [3.696, 0.953, 5.773], [4.498, 9.781, 2.283], [10.547, 1.805, 4.934], [6.39, 6.537, 1.628], [5.273, 5.465, 8.468], [0.682, 6.828, 9.071], [11.019, 10.302, 10.502], [3.46, 8.321, 6.441], [8.968, 4.202, 2.935]]}}, "structure_relaxed_by_dft": {"cubic_cell_side_angstrom": 11.402, "positions_angstrom": {"Hf": [[0.291, 9.929, 7.037], [8.96, 8.09, 6.998], [5.918, 3.294, 0.276], [9.813, 11.304, 2.2], [6.809, 2.683, 6.275], [8.991, 8.717, 3.758], [1.227, 9.626, 3.634], [5.953, 9.689, 8.441], [1.607, 3.746, 3.479], [2.461, 6.673, 3.769], [9.012, 5.069, 7.338], [2.53, 11.068, 9.803], [3.767, 8.14, 10.428], [4.885, 3.642, 3.208], [10.979, 2.788, 0.269], [1.615, 0.992, 1.824], [8.012, 0.544, 10.524], [9.969, 2.357, 8.771], [0.929, 4.345, 6.527], [6.687, 6.332, 5.171], [7.19, 1.224, 3.587], [2.902, 5.088, 0.475], [10.805, 6.493, 4.91], [5.064, 1.315, 9.203], [2.262, 2.873, 9.601], [8.451, 0.001, 7.266], [8.696, 7.968, 10.078], [6.466, 10.017, 5.093], [8.515, 4.704, 10.798]], "N": [[9.063, 2.395, 10.715], [3.112, 8.523, 3.839], [7.572, 9.528, 6.901], [2.917, 6.326, 10.326], [8.305, 10.685, 3.638], [4.659, 4.561, 1.303], [4.472, 10.655, 9.534], [8.768, 6.399, 5.725], [8.48, 6.712, 8.511], [6.92, 8.181, 4.131]], "O": [[6.187, 1.37, 10.94], [1.36, 8.36, 7.542], [4.993, 7.946, 8.813], [6.815, 0.303, 8.656], [10.516, 9.327, 2.464], [1.765, 5.621, 2.075], [10.573, 7.952, 10.691], [10.248, 0.012, 6.453], [1.544, 3.721, 11.346], [0.317, 2.234, 9.739], [8.898, 10.796, 0.449], [7.063, 4.631, 6.735], [0.381, 2.768, 2.23], [6.708, 4.256, 10.006], [1.606, 6.055, 5.499], [11.177, 4.564, 4.329], [10.666, 3.311, 6.982], [9.447, 0.334, 9.083], [4.779, 8.03, 0.662], [9.764, 4.4, 9.155], [9.513, 6.756, 3.226], [8.366, 2.184, 7.499], [2.103, 9.29, 10.627], [1.596, 2.862, 5.302], [2.271, 10.566, 2.176], [4.209, 3.108, 10.212], [2.399, 1.001, 11.293], [5.445, 2.433, 4.747], [10.947, 5.897, 6.953], [6.066, 2.271, 2.16], [10.204, 4.605, 0.675], [5.242, 2.307, 7.482], [0.228, 0.205, 3.301], [8.191, 6.669, 0.047], [8.125, 2.732, 4.676], [0.65, 7.576, 3.602], [1.551, 10.347, 5.469], [2.006, 4.252, 8.176], [8.924, 1.676, 2.474], [3.021, 1.33, 8.564], [10.306, 8.636, 5.402], [4.992, 10.152, 6.55], [5.525, 11.246, 3.812], [5.111, 6.581, 6.24], [3.367, 4.767, 3.944], [7.465, 4.302, 1.076], [0.963, 10.984, 8.542], [10.121, 9.102, 8.255], [6.312, 5.059, 3.693], [7.179, 0.581, 5.748], [7.436, 9.513, 9.891], [11.235, 0.753, 0.753], [2.926, 2.301, 2.835]], "Sr": [[11.0, 6.907, 1.372], [3.685, 0.94, 5.736], [4.501, 9.822, 2.195], [10.532, 1.811, 4.928], [6.378, 6.539, 1.649], [5.148, 5.346, 8.419], [0.643, 6.783, 9.079], [11.005, 10.29, 10.48], [3.423, 8.312, 6.435], [8.923, 4.219, 2.94]]}}, "run_times": ["melt and quench on the learned potential PET-MAD-S 1.6 (with VASP's single points, to correct its pressure), 6 runs (100 to 102 atoms): 6,503 to 7,835 s each on 4 vCPUs (AMD EPYC).", "r²SCAN+rVV10 relaxation in VASP, 6 runs (100 to 102 atoms): 421 to 4,769 s each on 16 vCPUs (AMD EPYC).", "r²SCAN response to a field in VASP, 4 runs (100 atoms): 1,200 to 2,037 s each on 16 vCPUs (AMD EPYC, Intel Xeon).", "r²SCAN+rVV10 force constants in VASP, 4 runs (100 atoms): 625 to 985 s each on 16 vCPUs (AMD EPYC, Intel Xeon).", "r²SCAN+rVV10 elastic constants in VASP, 6 runs (100 to 102 atoms): 1,137 to 3,407 s each on 16 vCPUs (AMD EPYC, Intel Xeon).", "HSE06 levels in VASP, 4 runs (100 atoms): 271 to 438 s each on 16 vCPUs (AMD EPYC).", "r²SCAN optical spectrum in VASP, 4 runs (100 atoms): 853 to 1,077 s each on 16 vCPUs (AMD EPYC)."]}